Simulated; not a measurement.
{"formula": "TiNbWIr", "space_group": "F-43m", "property": "optical response and colour of a metal", "method": {"name": "r²SCAN", "program": "dft", "known_error": "In our tests on 21 metals, its reflectance near 633 nm missed the measured one by 4 percentage points in the median, but by 19 to 28 in copper, TiN and AuAl₂, and in an earlier test by 38 in VN."}, "notes": ["The spectrum is that of independent particles, without local fields or spin–orbit coupling. The free electrons' damping isn't calculated, but taken as 0.1 eV. The transitions between bands are smeared by 0.1 eV, and their lifetimes, which would smooth peaks and dips, are left out.", "A reflectance is a flat surface's at normal incidence, and the colour is that of its mirror reflection in daylight. They and ε are means over polarisations. The film is free-standing and has that mean ε, and the sunlight is AM1.5G. The sphere is far smaller than the wavelength, and a value for a range is a mean over photon energy. The dip is the lowest clear local minimum from 390 to 750 nm, and its place is only rough.", "The lowest plasmon is taken as the first energy at which ε₁ rises through zero with an ε₂ under 2, or under 5 if that zero is sharp. The strongest peak of energy loss can lie far higher. Over 8 eV ε₁ often grazes zero, so the plasmon can be many eV wide, and another zero could have counted. Its energy hasn't been tested against measurement."], "structure": {"cell": {"a": 6.324}, "sites": [["Ti", "4a", 0, 0, 0], ["Nb", "4b", 0.5, 0.5, 0.5], ["W", "4c", 0.25, 0.25, 0.25], ["Ir", "4d", 0.75, 0.75, 0.75]], "relaxed_in": "r²SCAN", "starting_structure": "a calculated one from the Alexandria database"}, "values": {"unscreened_plasma_energy_of_free_electrons_eV": 3.5, "lowest_plasmon_eV": 14.34, "interband_onset_eV": null, "reflectance_percent": {"450 nm": 61, "550 nm": 63, "633 nm": 70, "650 nm": 71}, "permittivity_at_633_nm": {"ε1": -10, "ε2": 46}, "dip_in_reflectance": {"wavelength_nm": 490, "reflectance_percent": 60}, "interband_ε2": {"0.5 eV": 31, "0.75 eV": 57, "1 eV": 42, "1.25 eV": 42, "1.5 eV": 55, "2 eV": 42, "3 eV": 28, "5 eV": 17}, "plasmonic_quality_−ε1/ε2_at_633_nm": 0.22, "colour_CIELAB": {"L*": 84, "a*": 4, "b*": 2, "C*": 4}, "sunlight_absorbed_by_an_opaque_piece_percent": 36, "daylight_through_a_10_nm_film_percent": 11, "absorption_of_a_small_sphere_in_water_um2_per_um3": {"400 to 700 nm": 8.0, "700 to 1350 nm": 2.1}, "mean_interband_ε2_from_800_to_2500_nm": 47}, "ground_state": {"method": "r²SCAN", "program": "dft", "energy_above_hull_meV_per_atom": 81, "magnetic_order": "none"}, "notes_on_the_results": {"notes": ["The mean ε₁ first rises through zero at 0.43 eV, but with an ε₂ of 44 that is too damped to count as a plasmon. The lowest zero that is sharp, or has little loss, is the plasmon at 14.34 eV.", "Up to 8 eV, the mean ε₂ of the transitions between bands has local peaks of 61 at 0.8 eV, 69 at 1.8 eV and 19 at 4.8 eV. It is already over 1 at 0.3 eV, the lowest energy that is looked at, so no onset is given. A clear window, in which it stays under 1 just above the plasmon, is looked for only where the plasmon lies under 5 eV.", "The absorption of a small sphere of it in water has no strong, clear peak between 0.5 and 5 eV, but rises to 30 μm² per μm³ by 5 eV. The sphere's plasmon needs ε₁ near −3.5 and a small ε₂.", "The remaining notes are on the crystal's structure and ground state.", "Spin–orbit coupling takes the ground state's density of states at the Fermi level from 0.30 to 0.18 per eV per atom."]}, "run_times": {"this_property": ["r²SCAN single point with independent-particle optics (4 atoms, 1,024 k-points, 69 bands, k·p interpolation between the k-points): 20 s on 4 vCPUs (AMD EPYC)."]}}